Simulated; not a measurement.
{"formula": "LaBi3Se6", "space_group": "P2_1/m", "property": "point defect", "of": {"defect": "Bi on Se's site", "site": ["Se", "2e", 0.5723, 0.25, 0.3958]}, "method": {"name": "DD-RSH-CAM supercell at one k-point, with the atoms held where r²SCAN+rVV10 left them after a search in PBEsol, and corrected for its size", "program": "VASP 6.6.1, with our DFT code for the band gap and the permittivities, and pydefect 0.10.1 for the correction"}, "notes": ["VASP then ran DD-RSH-CAM on four of the defect's structures and on the perfect cell, with the atoms held. Those are the states that were stable in r²SCAN or might become so, and the hybrid hasn't tested any other charge. The valence-band top is the perfect cell's highest level, moved by r²SCAN's step from its k-point to the true top, and the gap of 1.6 eV is DD-RSH-CAM's by our DFT code. These values leave out spin–orbit coupling, which narrows the ground state's gap by 0.72 eV. DD-RSH-CAM's share of exact exchange falls from 100% at short range to 9% at long range, which is the inverse of the crystal's electronic permittivity, and is half way between at 0.4 Å.", "Only the nearest neighbours are listed, so longer bonds may be left out.", "The remaining notes are on the crystal's structure and ground state.", "Without spin–orbit coupling, the gap in r²SCAN+rVV10 of a compound of Pb, Bi or Po can be far wider than the real one, as it is in PbTe and Bi₂Te₃.", "With spin–orbit coupling a gap in r²SCAN+rVV10 is usually too narrow, so it needn't be nearer the real one than the gap without."], "caution": "Some of these results are doubtful; see the notes after them.", "values": {"host_band_gap_eV": 1.59, "stable_charges": [1, 0, -1], "transition_levels": [{"charges": "+1/0", "above_valence_band_eV": 0.18, "below_conduction_band_eV": 1.41}, {"charges": "0/-1", "above_valence_band_eV": 0.42, "below_conduction_band_eV": 1.17}]}, "structure": {"cell": {"a": 12.213, "b": 4.164, "c": 12.117, "beta": 108.36}, "sites": [["La", "2e", 0.1918, 0.25, 0.0419], ["Bi", "2e", 0.3385, 0.25, 0.4434], ["Bi", "2e", 0.5978, 0.25, 0.1505], ["Bi", "2e", 0.9711, 0.25, 0.6905], ["Se", "2e", 0.1193, 0.25, 0.4758], ["Se", "2e", 0.2439, 0.25, 0.8015], ["Se", "2e", 0.5723, 0.25, 0.3958], ["Se", "2e", 0.6065, 0.25, 0.9229], ["Se", "2e", 0.7701, 0.25, 0.7508], ["Se", "2e", 0.9669, 0.25, 0.1111]], "relaxed_in": "r²SCAN+rVV10", "starting_structure": "a calculated one from the Alexandria database"}, "ground_state": {"method": "r²SCAN+rVV10", "program": "our DFT code", "energy_above_hull_meV_per_atom": 3, "magnetic_order": "none"}, "notes_on_the_results": {"notes": ["Charges from +1 to −1 were calculated, in a supercell of 60 atoms whose images lie 12.1 Å apart. There, at one mean-value k-point, away from Γ, VASP relaxed eleven defect structures with PBEsol, and then, with r²SCAN+rVV10, the best at each charge that the defect held. A relaxation stops, often at its first step in the second functional, once it is predicted to gain under 4 meV more in the first or 8 meV in the second, and that gain is counted. One that runs out of steps may have up to 50 meV left. The size correction (after Kumagai and Oba) uses a static permittivity of 24 to 43 by axis. Of three sites it is on the one that is lowest at a charge of −1, by 0.55 and 1.16 eV in PBEsol. Its other charges were started only there, and on another site its levels may differ. Of the six sites that Se has, only three were calculated.", "As the Fermi level rises through the gap, the defect's charge goes from +1 to 0, then −1. (+1/0) lies 0.18 eV above the valence-band top and 1.41 eV below the conduction-band bottom. (0/−1) lies 0.42 eV above the valence-band top and 1.17 eV below the conduction-band bottom.", "Counting from the valence-band top, the study from r²SCAN+rVV10's energies, in HSE06's gap of 1.6 eV, has (+1/0) at 0.03 eV; (0/−1) at 0.41 eV. That puts (+1/0) 1.55 eV and (0/−1) 1.17 eV below HSE06's conduction-band bottom. Not all of that study's levels are settled.", "At a charge of −1, it has 4 Bi at 3.01 to 3.11 Å, where Se had 4 Bi at 2.83 to 3.09 Å, and lies 0.3 Å off the site. At a charge of 0, with one unpaired electron and 49% of the atoms' spin on one Bi, it has 4 Bi at 3.04 to 3.22 Å, where Se had 4 Bi at 2.83 to 3.09 Å, and lies 0.3 Å off the site. At a charge of +1, it has 1 Se at 2.92 Å and 4 Bi at 3.02 to 3.41 Å, where Se had 4 Bi at 2.83 to 3.09 Å, and lies 0.6 Å off the site.", "These further numbers aren't settled. Another state at a charge of 0 isn't counted, since a carrier has a wide orbital, which in so small a cell gains too much by exchange with itself. If it is counted, then by DD-RSH-CAM's own states, at +1, 0 and −1, (+1/0) lies 0.16 eV above the valence-band top, and (0/−1) lies 0.44 eV above the valence-band top. The energy of so spread a hole depends on the cell. At its one k-point, the perfect crystal's highest filled level lies 0.17 eV below the valence-band top, and the hole gains up to 0.13 eV by exchange with itself.", "The remaining notes are on the crystal's structure and ground state.", "The ground state's band edges weren't searched for again with spin–orbit coupling, so its gap with that may be too wide."], "on_the_method": {"known_error": "This sort of defect wasn't checked systematically, but donors' levels deeper than 0.1 eV were 0.4 eV from measured ones on average, and anion vacancies' 0.2 eV."}}, "run_times": {"this_property": ["Our DFT code, r²SCAN DFPT permittivity and Born charges with their ground state (20 atoms, 48 k-points, further k-points of its own for the field's response): 4.5 min on 16 vCPUs (Intel Xeon 6975P-C).", "Our DFT code, RPA@r²SCAN dielectric matrix at one q-point with its ground state (20 atoms, 2 k-points, 2,440 empty bands, 100 eV screening cutoff): 4.2 min on 16 vCPUs (Intel Xeon).", "Our DFT code, DD-RSH-CAM single point (20 atoms, 36 k-points): 87 min on 32 vCPUs (Intel Xeon).", "Our DFT code, DD-RSH-CAM's screened stand-in single point with band energies (20 atoms, 36 k-points, bands at 4 k-points): 84 min on 32 vCPUs (AMD EPYC).", "Our DFT code, r²SCAN single point (20 atoms, 18 k-points): 16 s on 4 vCPUs (AMD EPYC).", "Our DFT code, r²SCAN single point (20 atoms, 81 k-points): 19 s on 16 vCPUs (Intel Xeon).", "Our DFT code, r²SCAN single point with band energies, 2 runs (20 atoms, 18 k-points): 16 s (bands at 34 k-points) and 33 s (bands at 67 k-points) on 16 vCPUs (AMD EPYC).", "Our DFT code, r²SCAN single point with band energies, 2 runs (20 atoms): 26 s (18 k-points, bands at 11 k-points) and 33 s (36 k-points, bands at 4 k-points) on 4 vCPUs (AMD EPYC).", "Our DFT code, HSE06 single point with band energies (20 atoms, 36 k-points, bands at 4 k-points): 94 min on 32 vCPUs (AMD EPYC).", "Our DFT code, r²SCAN DFPT Γ-point phonons, permittivity and Born charges with their ground state (20 atoms, 48 k-points, further k-points of its own for the field's response): 6.4 min on 16 vCPUs (AMD EPYC).", "pydefect, finite-size charge corrections, 17 runs: 2 to 3 s each on 4 vCPUs (AMD EPYC), summing to 35 s.", "Its runs, timed or not, include those on the perfect crystal, and the semilocal search for the defect's structures."]}}